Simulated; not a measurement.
{"formula": "Sr3Ga2P4", "space_group": "C2/c", "property": "band gap", "method": {"name": "HSE06, without phonons or spin–orbit coupling, but for the values that name the coupling", "program": "dft", "known_error": "In our tests on 150 semiconductors to which it gave 1 to 4 eV, HSE06 missed the measured gap by 0.3 eV on average, and was up to about 1 eV too narrow in ionic ones."}, "notes": ["HSE06's band edges were sought on its k-mesh, at points where the ground state's bands lie at or near their edges, and where its own levels pointed to a narrower gap. So a place that symmetry doesn't fix is usually taken from those bands, and is only rough.", "Coordinates of k are in the reciprocal axes of the conventional cell."], "caution": "The crystal's structure or ground state is in some doubt; see the notes after the results.", "values": {"band_gap_eV": 1.78, "gap_type": "indirect", "valence_top_at": "Γ", "conduction_bottom_at": "near k = (0.39, 0, 0.01)", "least_direct_gap_eV": 1.87, "least_direct_gap_at": "near k = (0.22, 0, 0.01)", "band_gap_with_spin_orbit_eV": 1.78}, "structure": {"cell": {"a": 13.201, "b": 10.217, "c": 6.663, "beta": 90.45}, "sites": [["Sr", "4e", 0, 0.1003, 0.25], ["Sr", "8f", 0.1235, 0.3712, 0.5398], ["Ga", "8f", 0.2037, 0.1205, 0.9173], ["P", "8f", 0.1195, 0.3231, 0.0227], ["P", "8f", 0.1581, 0.0817, 0.5758]], "relaxed_in": "r²SCAN", "starting_structure": "a calculated one from the Materials Project"}, "ground_state": {"method": "r²SCAN", "program": "dft", "energy_above_hull_meV_per_atom": 0, "band_gap_eV": 1.43, "magnetic_order": "none"}, "notes_on_the_results": {"notes": ["At their nearest, the two edges' k-points lie 0.19 Å⁻¹ apart.", "Spin–orbit coupling doesn't change the gap in r²SCAN on this structure, and so is taken not to change HSE06's.", "The remaining notes are on the crystal's structure and ground state.", "Learned potentials relaxed some other structures of this formula and put them higher, and DFT didn't calculate them, so one may still be lower."]}, "run_times": {"this_property": ["HSE06 single point with band energies (18 atoms, 36 k-points, bands at 4 k-points): 88 s on 32 vCPUs (AMD EPYC).", "r²SCAN+SOC single point with band energies (18 atoms, 24 k-points, with a search for the band edges): 7.4 min on 16 vCPUs (AMD EPYC).", "Together these used 2.8 vCPU-hours.", "Of these, the runs added for a study of the band edges with spin–orbit coupling used 2.0 vCPU-hours."]}}